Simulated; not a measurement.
{"formula": "Sr2AuO2F", "space_group": "R-3m", "property": "electric field gradients and quadrupole couplings", "method": {"name": "r²SCAN", "program": "dft", "known_error": "These runs use's own PAW data, which differ from the ground state's."}, "notes": ["The gradients are for atoms at rest. Vzz is the tensor's principal value of largest size. A coupling is the size of eQVzz/h, for the isotope's tabulated quadrupole moment Q (Stone, IAEA, INDC(NDS)-0833, 2021).", "Spin–orbit coupling is left out, which can move the gradients at and beside Au. In our tests it moved some heavy elements' by next to nothing, and Bi's in Bi₂Se₃ by over half.", "The remaining notes are on the crystal's structure and ground state.", "In our tests on compounds of Rh, Ir, Pd, Pt or Au with oxygen or a halogen, the gap in r²SCAN was typically 30 to 50% narrower than HSE06's, which may itself be too wide.", "With spin–orbit coupling a gap in r²SCAN is usually too narrow, so it needn't be nearer the real one than the gap without."], "structure": {"cell": {"a": 3.995, "c": 24.857}, "sites": [["Sr", "6c", 0, 0, 0.2292], ["Au", "3a", 0, 0, 0], ["O", "6c", 0, 0, 0.0807], ["F", "3b", 0, 0, 0.5]], "relaxed_in": "r²SCAN", "starting_structure": "a guess, made by putting other elements into a structure that a learned potential had relaxed, and scaling its cell"}, "values": {"sites": {"Sr": {"Vzz_1e21_V_per_m2": 14.8, "asymmetry": 0.0, "isotope": "87Sr", "quadrupole_coupling_size_MHz": 109, "highest_NQR_line_MHz": 18.2}, "Au": {"Vzz_1e21_V_per_m2": -48.2, "asymmetry": 0.0, "Vzz_axis": "along c (towards a neighbouring O)", "isotope": "197Au", "quadrupole_coupling_size_MHz": 637, "highest_NQR_line_MHz": 319}, "O": {"Vzz_1e21_V_per_m2": 11.4, "asymmetry": 0.0, "isotope": "17O", "quadrupole_coupling_size_MHz": 7.04, "highest_NQR_line_MHz": 2.11}, "F": {"Vzz_1e21_V_per_m2": -1.97, "asymmetry": 0.0}}}, "ground_state": {"method": "r²SCAN", "program": "dft", "energy_above_hull_meV_per_atom": 84, "magnetic_order": "none"}, "notes_on_the_results": {"notes": ["By Löwdin's projections in the DFT code, Au's d orbitals hold 9.49 electrons, and dxy + dx²−y² − (dxz + dyz)/2 − dz² is +0.42, with z along the axis of Vzz. These counts move charge from anions to cations, so they compare only between sites with like neighbours, and to about 0.03 electron. A positive imbalance makes Vzz more positive, but uneven p orbitals, which aren't counted, often outweigh it.", "The gradient at Au is less sure than the known error says. Those of linear gold(I) were 11 to 38% too small, and those of square-planar gold(III) up to 1.9 mm/s off, most of all where the measured one is near zero."]}, "run_times": {"this_property": ["r²SCAN single point with electric field gradients (6 atoms, 392 k-points): 10 s on 4 vCPUs (Intel Xeon).", "r²SCAN single point (6 atoms, 392 k-points): 7 s on 4 vCPUs (AMD EPYC).", "Together these used 68 vCPU-seconds."]}}